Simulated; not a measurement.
{"formula": "Nb2O5", "space_group": "C2/m", "property": "refractive index and optical absorption", "method": {"name": "r²SCAN by independent particles, moved to HSE06's gap, without excitons, local fields, phonons or spin–orbit coupling", "program": "dft", "known_error": "In our tests on 54 crystals with direct gaps over 1.2 eV, it missed the refractive index measured below the gap by 3% on average, while Abbe numbers were about a quarter too high, and absorption near the edge was often only half the measured."}, "notes": ["The onsets share the error of HSE06's gap. In our tests on 25 oxides of early transition metals to which it gave 2 to 4 eV, HSE06 missed the measured gap, mostly an edge of absorption, by 0.4 eV on average, and was usually too wide.", "The remaining notes are on the crystal's structure and ground state.", "The gap in r²SCAN is typically 20 to 30% too narrow, by our tests."], "values": {"refractive_index_at_long_wavelengths": 2.16, "electronic_permittivity": 4.65, "refractive_index_at_589_nm": 2.23, "refractive_index_at_589_nm_by_polarisation": {"at 21° from c": 2.21, "at 56° from a": 2.22, "along b": 2.26}, "birefringence_at_long_wavelengths": 0.029, "birefringence_at_589_nm": 0.043, "abbe_number": 21, "onset_of_direct_absorption_at_1_per_μm_eV": 4.2, "onset_above_band_gap_eV": 1.15, "onset_of_direct_absorption_at_10_per_μm_eV": 4.57, "direct_absorption_at_589_nm_per_μm": 0, "efficiency_of_an_ideal_solar_cell_0.5_μm_thick_by_direct_absorption_percent": 0.1}, "measured": ["Measured on Nb2O5 (B, C2/c): refractive index 2.64 (at 632.8 nm)."], "structure": {"cell": {"a": 28.752, "b": 3.8, "c": 17.712, "beta": 125.08}, "sites": [["Nb", "4i", 0.0203, 0, 0.3707], ["Nb", "4i", 0.0613, 0, 0.1015], ["Nb", "4i", 0.0751, 0, 0.9024], ["Nb", "4i", 0.1122, 0, 0.6332], ["Nb", "4i", 0.1548, 0, 0.3714], ["Nb", "4i", 0.2079, 0, 0.9021], ["Nb", "4i", 0.2476, 0, 0.6325], ["Nb", "4i", 0.3417, 0, 0.8994], ["O", "4i", 0.015, 0, 0.9403], ["O", "4i", 0.0246, 0, 0.7828], ["O", "4i", 0.0522, 0, 0.6481], ["O", "4i", 0.0652, 0, 0.5004], ["O", "4i", 0.0919, 0, 0.3687], ["O", "4i", 0.102, 0, 0.2238], ["O", "4i", 0.1298, 0, 0.0742], ["O", "4i", 0.1447, 0, 0.9132], ["O", "4i", 0.1689, 0, 0.7802], ["O", "4i", 0.1875, 0, 0.6371], ["O", "4i", 0.2082, 0, 0.5012], ["O", "4i", 0.23, 0, 0.3581], ["O", "4i", 0.2734, 0, 0.0615], ["O", "4i", 0.2855, 0, 0.9148], ["O", "4i", 0.3041, 0, 0.7764], ["O", "4i", 0.3311, 0, 0.6404], ["O", "4i", 0.3764, 0, 0.3557], ["O", "4i", 0.4114, 0, 0.0551], ["O", "4i", 0.4255, 0, 0.9113], ["O", "4i", 0.4808, 0, 0.6472]], "relaxed_in": "r²SCAN", "starting_structure": "a calculated one from the Materials Project"}, "ground_state": {"method": "r²SCAN", "program": "dft", "energy_above_hull_meV_per_atom": 0, "magnetic_order": "none"}, "notes_on_the_results": {"notes": ["Every transition is moved up by 0.91 eV, which makes the least direct gap 3.49 eV, as in HSE06. The band gap in HSE06 is 3.04 eV, and without phonons nothing is absorbed between the two.", "The transition across r²SCAN's least direct gap, at Γ, is forbidden or nearly so: its Kane energy 2|p|²/m is under 0.01 eV. The first transition at that point whose mean Kane energy is 1 eV or more lies 1.11 eV higher.", "Direct absorption that is under 1 per μm, but can still matter in a thick piece, begins at the least direct gap of 3.49 eV.", "Some polarisation reaches 1 per μm at 4.06 eV, and at 4.36 eV all of them do, a spread of 0.30 eV. The first polarisation lies along b and the last at 3° from c, 90° apart. In between, the strongest absorption falls back to 1.8 per μm, at 4.26 eV.", "Up to 10 eV, the mean ε₂, smoothed, has a peak of 8.2 at 6.6 eV.", "Sunlight (AM1.5G) offers 1.6 mA/cm² above the band gap of 3.04 eV, of which a film 500 nm thick on a mirror, with no reflection at its front, absorbs 0.0 by direct transitions. With only the radiative loss of a perfect absorber with that gap, a film's efficiency would be 0.1%. With so indirect a gap a real film also absorbs with a phonon's help, as silicon does, and could be far more efficient."]}, "run_times": {"this_property": ["HSE06 single point with band energies (56 atoms, 12 k-points, bands at 4 k-points): 56 s on 32 vCPUs (AMD EPYC).", "r²SCAN single point with independent-particle optics, 2 runs (56 atoms, 40 k-points): 36 s (1 k-point for the optics, 168 empty bands) and 47 min (248 empty bands) on 16 vCPUs (AMD EPYC).", "Together these used 13 vCPU-hours."]}}